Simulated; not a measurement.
{"formula": "WSe2", "space_group": "P6_3/mmc", "property": "point defect", "of": {"defect": "Ni on W's site"}, "method": {"name": "r²SCAN+rVV10 supercell at one k-point, searched from several starting structures in PBEsol, corrected for its size, and set against HSE06's band edges, with the energies of the states that are stable or nearly so from a larger supercell of 114 atoms", "program": "VASP 6.6.1, with our DFT code for the band edges and the permittivity, and pydefect 0.10.1 for the correction", "known_error": "Twenty-nine levels of Ti to Cu, nearly all in tetrahedral semiconductors, were 0.2 eV from measured ones on average, but both in gaps of over 3.5 eV were 0.8 too high; formation energies were 0.5 eV off for Schottky and Frenkel pairs, nearly all in halides, and a like calculation of neutral oxygen vacancies was 0.8 eV off; those tests had no larger supercell. This method failed a later check on 3d metals on a host atom's site, though it would have passed without the cases in Ge. It missed 8 of 35 measured levels, and we allowed at most a fifth. With each missed one put at a band edge, it was off by 19% of the gap on average, and a guess of mid-gap by 23%. That leaves out 10 more, which it hadn't been run for. Of the 19 in hosts other than Ge it missed 1, and was off by 10%, against that guess's 24%."}, "notes": ["Charges from +2 to −4 were calculated, in a supercell of 54 atoms whose images lie 9.9 Å apart. There, at one mean-value k-point, away from Γ, VASP relaxed 47 defect structures with PBEsol, and then, with r²SCAN+rVV10, the best at each charge that the defect held. A relaxation stops, often at its first step in the second functional, once it is predicted to gain under 4 meV more in the first or 8 meV in the second, and that gain is counted. One that runs out of steps may have up to 50 meV left. The size correction (after Kumagai and Oba) uses a static permittivity of 6.4 to 14.6 by axis.", "The remaining notes are on the crystal's structure and ground state.", "The gap in r²SCAN+rVV10 is typically 20 to 30% too narrow, by our tests."], "caution": "Some of these results are doubtful; see the notes after them.", "structure": {"cell": {"a": 3.3, "c": 13.149}, "sites": [["W", "2c", "1/3", "2/3", 0.25], ["Se", "4f", "1/3", "2/3", 0.6233]], "relaxed_in": "r²SCAN+rVV10", "starting_structure": "a measured one from the Crystallography Open Database"}, "values": {"host_band_gap_eV": 1.5, "stable_charges": [1, 0, -1, -2], "further_charges_may_be_stable": true, "transition_levels": [{"charges": "+1/0", "above_valence_band_eV": 0.19, "below_conduction_band_eV": 1.31}, {"charges": "0/-1", "above_valence_band_eV": 0.65, "below_conduction_band_eV": 0.85}, {"charges": "-1/-2", "above_valence_band_eV": 1.28, "below_conduction_band_eV": 0.22}], "formation_energy_with_fermi_level_at_valence_band_top_eV": {"+2": 3.22, "+1": 2.49, "0": 2.68, "-1": 3.33, "-2": 4.61, "-3": 6.36, "-4": 7.92}, "formation_energy_with_fermi_level_in_mid_gap_eV": 2.58, "growth_for_these_energies": {"favours_the_defect": "most", "chemical_potentials_from_elements_at_0_K_eV": {"Ni": -0.57, "W": -1.37}, "in_equilibrium_with": ["solid NiSe₂ from the Materials Project"]}, "unpaired_electrons": {"+1": 1, "0": null, "-1": 1, "-2": null}, "capture_of_a_carrier": {"charge_before": 0, "captures": "electron", "zero_phonon_line_eV": 0.85, "relaxation_energy_eV": 0.06, "mean_phonon_energy_meV": null, "huang_rhys_factor": null, "classical_barrier_to_nonradiative_capture_eV": null, "emission_peak_if_radiative_eV": 0.79, "emission_width_at_300_K_eV": 0.13}}, "ground_state": {"method": "r²SCAN+rVV10", "program": "our DFT code", "energy_above_hull_meV_per_atom": 0, "magnetic_order": "none"}, "notes_on_the_results": {"notes": ["Aligned by the mean electrostatic potential, HSE06's valence-band top lies 0.18 eV below r²SCAN+rVV10's, and its conduction-band bottom 0.20 eV above r²SCAN+rVV10's, whose gap is 1.12 eV with the supercell's settings. These values leave out spin–orbit coupling, which narrows the ground state's gap by 0.08 eV. Unless it is said below, a deep level stays put while those edges move, so its depth changes by that edge's shift.", "With r²SCAN+rVV10, VASP also relaxed the states that are stable or nearly so in a larger supercell, of 114 atoms whose images lie 14.4 Å apart, and corrected them likewise. That changed their energies by +0.56 eV at +2, +0.21 eV at +1, +0.27 eV at 0, +0.20 eV at −1, +0.20 eV at −2 and +0.27 eV at −3. The results include those changes, while the structures, the relaxation that follows a capture and any other state's energy are the first cell's. Counting from the valence-band top, the first cell alone gave (+1/0) at 0.13 eV; (0/−1) at 0.73 eV; (−1/−2) at 1.28 eV. A still larger cell might move the formation energy by up to as much again, either way.", "At a charge of −2, it has 5 Se at 2.30 to 2.51 Å, where W had 6 Se at 2.53 Å (of which 1 Se is now 3.40 Å away), and lies 0.7 Å off the site. At a charge of −1, with one unpaired electron and 74% of the atoms' spin on four W, it has 5 Se at 2.30 to 2.51 Å, where W had 6 Se at 2.53 Å (of which 1 Se is now 3.38 Å away), and lies 0.7 Å off the site. At a charge of 0, it has 5 Se at 2.30 to 2.52 Å, where W had 6 Se at 2.53 Å (of which 1 Se is now 3.37 Å away), and lies 0.6 Å off the site. At a charge of +1, with one unpaired electron and 62% of the atoms' spin on two W, it has 5 Se at 2.31 to 2.51 Å, where W had 6 Se at 2.53 Å (of which 1 Se is now 3.37 Å away), and lies 0.6 Å off the site.", "At a charge of +2 it or the atoms near it can rearrange, but the best such structure that was found misses being stable by 0.73 eV where it comes nearest: it has 6 Se at 2.40 to 2.46 Å, where W had 6 Se at 2.53 Å.", "At a charge of 0 the defect can capture an electron from the conduction-band bottom, which frees 0.85 eV. The atoms then move, by 11.1 amu^½ Å in mass-weighted distance, and give 0.06 eV to phonons, so the emission peaks at 0.79 eV. They relax too little within the cell for the phonons' energy to be told from noise, but by a classical estimate the band is 0.13 eV wide at half its height at 300 K. As it came, that energy is 17 meV, for a Huang–Rhys factor of 3.3, which is only for information. The two states' parabolas cross 2.8 eV up, which is the classical barrier to capture without light. Any error in HSE06's gap passes into these energies. This isn't the light of a transition within Ni's own d or f shells, which wasn't calculated. With so little relaxation the barrier can't be told from noise either. In our tests in GaN, this method's emission peaks were 0.15 to 0.9 eV too low.", "Where Ni has a partly filled d or f shell, its levels are less sure, since r²SCAN misplaces such a shell. The spin isn't settled, since in the first supercell, with two unpaired electrons the charge of 0 lies only about 0.03 eV higher than with none; and with two unpaired electrons the charge of −2 lies only about 0.08 eV higher than with none. At a charge of −4 a state with two unpaired electrons lay lowest in PBEsol, but had some of its charge in a band. So the one that was kept, with no unpaired electrons, may be an excited state, and that charge more stable than it seems. That near the conduction-band bottom, and at so high a charge, (−1/−2) may not lie in the gap at all, given the error of the correction for the cell's size.", "The size correction reaches 1.7 eV in the first supercell, so the energy at a charge of −4 is less sure. Only the nearest neighbours are listed, so longer bonds may be left out.", "The functionals r²SCAN+rVV10 and HSE06 agree that this defect can turn positive (a donor level) or negative (an acceptor level), and that it is stable at a charge of +1, 0, −1 and −2. A level counts here however deep it is, and needn't dope the crystal. Further charges may be stable in each. Of the levels that can be compared, (−1/−2) differs most: r²SCAN+rVV10 and HSE06 put it 85% and 89% of the way up their gaps, and differ by 4% of the gap. These results aren't independent: the hybrid starts from r²SCAN+rVV10's structures and spins and tries no other charge, and r²SCAN+rVV10 takes HSE06's band edges. The defect wasn't calculated in DD-RSH-CAM.", "Across a series of dopants on W's site in this crystal, r²SCAN+rVV10, HSE06 and DD-RSH-CAM mostly agree on the trend of the levels that all three give as values. Among 15 dopants, 109 pairs of those levels have the same charges and lie at least 5% of the gap apart in some functional, and all three put 108 of these pairs in the same order. That leaves out any level that one of them doesn't settle, on which they may agree less. On whether a dopant can turn positive, negative, both or neither anywhere in the gap, they agree for 13 of the 15 whose stable charges all three give."]}, "run_times": {"this_property": ["Our DFT code, r²SCAN single point, 2 runs (6 atoms): 4 s (363 k-points) and 6 s (98 k-points) on 4 vCPUs.", "Our DFT code, r²SCAN single point with band energies, 3 runs (6 atoms): from 4 s (98 k-points, bands at 27 k-points) to 15 s (243 k-points, bands at 4 k-points) on 4 vCPUs, summing to 28 s.", "Our DFT code, HSE06 single point with band energies (6 atoms, 128 k-points, bands at 3 k-points): 21 s on 16 vCPUs (AMD EPYC).", "Our DFT code, r²SCAN DFPT Γ-point phonons, permittivity and Born charges with their ground state (6 atoms, 128 k-points, further k-points of its own for the field's response): 44 s on 4 vCPUs (AMD EPYC 9R45).", "pydefect, finite-size charge corrections, 62 runs: 1 to 5 s each on 4 vCPUs (AMD EPYC), summing to 2.6 min.", "Its runs, timed or not, include those on the perfect crystal, and any on an element, but not those behind its hull of competing phases."]}}